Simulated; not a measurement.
{"series": "Capture at the (+1/0) level of H_i in zinc-blende GaAs, alone and with a neighbouring defect", "what_changes": "the neighbour", "about": "These values are gathered from the members' own records, and the series may have further members that aren't given here. A pair of members is compared in the methods that have both. The methods disagree on it if two put it in opposite orders, each by more than any stated margin, and it's otherwise too close to tell if one is within that margin. Signs are counted likewise. A percentage is null where the mean size is within the margin. Agreement between methods doesn't show that they're right.", "quantities": [{"quantity": "the level above the valence band, in eV", "methods_and_checks": ["DFT, in supercells of 120 to 224 sites, with the screened hybrid HSE06, r²SCAN with 1/ε∞ of exact exchange (DD-r²SCAN), the middle-range hybrid HISS and plain r²SCAN. Each has its own band edges and its own curves, along the line between the two charges' minima. A small v is a vacancy. HSE06's levels passed their lab check, missing 55 measured ones, mostly in Si, Ge and GaN, by 0.13 eV on average (10% of the gap), while HISS's and r²SCAN's failed it. HSE06's differences within a host missed by 0.14 eV, nearly their own mean size, its only three in oxides were about 0.4 eV too shallow, and no gate oxide or silicon nitride was checked."], "members": [{"member": "v_As–H_i", "note": "+1 is never the stable charge. Its own record has further notes.", "HSE06": 0.3, "DD-r²SCAN": 0.36, "HISS": 0.62, "r²SCAN": 0.12}, {"member": "B_Ga–H_i", "note": "Its own record has further notes.", "HSE06": 0.39, "HISS": 0.49, "r²SCAN": 0.2}, {"member": "N_As–H_i", "HSE06": 1.01, "DD-r²SCAN": 0.93, "HISS": 1.19}, {"member": "Ga_As–H_i", "note": "Its own record has further notes.", "DD-r²SCAN": 0.13, "HISS": 0.34, "r²SCAN": 0.01}]}, {"quantity": "the mean of the two charges' relaxation energies, in eV", "methods_and_checks": ["DFT, in supercells of 120 to 224 sites, with the screened hybrid HSE06, r²SCAN with 1/ε∞ of exact exchange (DD-r²SCAN), the middle-range hybrid HISS and plain r²SCAN. Each has its own band edges and its own curves, along the line between the two charges' minima. A small v is a vacancy. These missed their lab check: 20 in HSE06, mostly in GaN, were too large by 0.17 eV on average (53% of their mean), as an offset and not a factor, though changes within a host were good to 28%."], "members": [{"member": "v_As–H_i", "note": "+1 is never the stable charge. Its own record has further notes. HSE06's, DD-r²SCAN's, HISS's and r²SCAN's rest on an extended curve."}, {"member": "B_Ga–H_i", "note": "Its own record has further notes."}, {"member": "N_As–H_i"}, {"member": "Ga_As–H_i", "note": "Its own record has further notes. DD-r²SCAN's rests on an extended curve."}]}, {"quantity": "the classical barrier to capturing an electron, in eV, where the level is in the gap and the curves give one under 2.5", "methods_and_checks": ["DFT, in supercells of 120 to 224 sites, with the screened hybrid HSE06, r²SCAN with 1/ε∞ of exact exchange (DD-r²SCAN), the middle-range hybrid HISS and plain r²SCAN. Each has its own band edges and its own curves, along the line between the two charges' minima. A small v is a vacancy. These missed their lab check: half of 16 in HSE06 were 0.12 to 2.3 eV where the measured activation energy is under 0.09, so a high one doesn't show that the real capture is slow."], "members": [{"member": "v_As–H_i", "note": "+1 is never the stable charge. Its own record has further notes.", "r²SCAN": 0.04}, {"member": "B_Ga–H_i", "note": "Its own record has further notes."}, {"member": "N_As–H_i", "note": "DD-r²SCAN's rests on an extended curve.", "HSE06": 0.0, "DD-r²SCAN": 0.0, "r²SCAN": 0.01}, {"member": "Ga_As–H_i", "note": "Its own record has further notes. HSE06's and DD-r²SCAN's rest on an extended curve."}]}, {"quantity": "the classical barrier to capturing a hole, in eV, where the level is in the gap and the curves give one under 2.5", "methods_and_checks": ["DFT, in supercells of 120 to 224 sites, with the screened hybrid HSE06, r²SCAN with 1/ε∞ of exact exchange (DD-r²SCAN), the middle-range hybrid HISS and plain r²SCAN. Each has its own band edges and its own curves, along the line between the two charges' minima. A small v is a vacancy. These missed their lab check: half of 16 in HSE06 were 0.12 to 2.3 eV where the measured activation energy is under 0.09, so a high one doesn't show that the real capture is slow."], "members": [{"member": "v_As–H_i", "note": "+1 is never the stable charge. Its own record has further notes. HSE06's, DD-r²SCAN's and r²SCAN's rest on an extended curve.", "HISS": 0.04}, {"member": "B_Ga–H_i", "note": "Its own record has further notes.", "HSE06": 0.0, "DD-r²SCAN": 0.0, "HISS": 0.01, "r²SCAN": 0.02}, {"member": "N_As–H_i", "note": "DD-r²SCAN's and r²SCAN's rest on an extended curve."}, {"member": "Ga_As–H_i", "note": "Its own record has further notes. DD-r²SCAN's rests on an extended curve.", "HSE06": 0.0, "DD-r²SCAN": 0.0, "HISS": 0.0, "r²SCAN": 0.01}]}]}